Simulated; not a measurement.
{"formula": "Ba3Zn2Ga", "space_group": "C2/c", "property": "Bader charges", "method": {"name": "r²SCAN, with Bader's analysis of the density", "program": "our DFT code", "known_error": "In our tests on over 100 crystals, our DFT code's and VASP's mean charges of an element differed by 0.01 e in the median, and by about 0.3 e at most, in perchlorates, where our DFT code's match a calculation with all the electrons."}, "notes": ["A Bader charge is not an oxidation state: in a salt it's usually smaller, and in an alloy it also counts how the atoms share the space.", "Our own script averages the atoms' charges, and gives any maximum of the density on a bond between two like atoms of a non-metal or metalloid to those atoms.", "Electrons between the atoms, as in an electride, count as an atom's unless the density has a maximum there."], "values": {"mean_charges_e": {"Ba": 1.0, "Zn": -0.92, "Ga": -1.17}, "mean_basin_volumes_Å3": {"Ba": 34.9, "Zn": 32.7, "Ga": 36.7}}, "structure": {"cell": {"a": 10.737, "b": 11.043, "c": 7.104, "beta": 100.85}, "sites": [["Ba", "4e", 0, 0.0997, 0.25], ["Ba", "8f", 0.1686, 0.4016, 0.0858], ["Zn", "8f", 0.1659, 0.2882, 0.5822], ["Ga", "4e", 0, 0.7912, 0.25]], "relaxed_in": "r²SCAN", "starting_structure": "a calculated one from the Alexandria database"}, "ground_state": {"method": "r²SCAN", "program": "our DFT code", "energy_above_hull_meV_per_atom": 4, "magnetic_order": "none"}, "run_times": {"this_property": ["Our DFT code, r²SCAN single point with Bader charges (12 atoms, 240 k-points): 20 s on 16 vCPUs (AMD EPYC)."]}}